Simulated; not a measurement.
{"material": "amorphous Zr₉₁Y₉ oxide", "family": "amorphous high-κ oxides", "design": {"base": "Zr", "second": "Y", "second_percent": 9, "third": null, "third_percent": 0, "fourth": null, "fourth_percent": 0, "nitrogen": 0}, "nominal_atomic_percent": {"O": 66.16, "Y": 3.05, "Zr": 30.8}, "method": "One cell of this glass, which learned potentials quenched from the melt and DFT then relaxed. One cell's values scatter about the glass's. Springs kept the hot anions from pairing. So fast a quench leaves more disorder than a real glass has, and the composition may really crystallise or unmix. VASP then calculated the cells in r²SCAN+rVV10 at one k-point, without spin. A learned potential proposes how the ions follow a strain or a field, and directions in which it slides are pinned. That can leave one cell's modulus a fifth too high. The moduli are Voigt's averages, an upper bound. Neighbours are counted within 1.32 times the cation's usual distance to its three nearest anions, and their means are over the cations. The mean bond length averages each kind of bond's median. The formation energy is from the elements' crystals and molecules, with no correction. The electrons' responses are plain r²SCAN's. The spectrum is of independent electrons on a finer mesh, with the empty bands raised by HSE06's shift. Tauc's line is fitted where α is 30,000 to 200,000 per cm, and no gap is given where it ends well below the cells' lowest transitions. The index is at 633 nm, from ε∞ in a finite field, with that spectrum's dispersion.", "check_against_measurements": {"summary": "Against measurements on dense films and bulk glasses of oxides and oxynitrides, this method's mean error, and its root-mean-square error in a change, were: density 1% low and 5% (45 cases); Young's modulus 18% low and 21% (29 cases); index 1% high and 3% (34 cases); dielectric constant κ 3% low and 37% (76 cases); Tauc gap 13% low and 23% (31 cases, and 1 with no value). Over amorphous materials of all sorts, they were 1% high and 2% for 50 bond lengths, and 1% high and 13% for 53 coordination numbers. No formation energy or thermal conductivity was compared.", "properties": {"density": {"bar": "met", "least_change_taken_as_resolved": "12%"}, "Young's modulus": {"bar": "missed, with an error in a change of 21% (23% among films), against a bar of 11% and 64% for predicting no change", "least_change_taken_as_resolved": "26%"}, "refractive index": {"bar": "missed, with an error in a change of 4.1% among films, against a bar of 3.5% and 19% for predicting no change", "least_change_taken_as_resolved": "7%"}, "dielectric constant κ": {"bar": "missed, with an error in a change of 37% (45% among films), against a bar of 15% and 90% for predicting no change", "least_change_taken_as_resolved": "57%"}, "Tauc gap": {"bar": "missed, with an error in a change of 23%, against a bar of 9% and 39% for predicting no change", "least_change_taken_as_resolved": "26%"}, "mean bond length": {"bar": "missed, with an error in a change of 2.7% among films, against a bar of 2% and 22% for predicting no change", "least_change_taken_as_resolved": "4%"}, "mean coordination number": {"bar": "missed, with an error in a change of 13% (15% among films), against a bar of 10% and 69% for predicting no change", "least_change_taken_as_resolved": "17%"}}}, "known_limit": "In the comparison with measurements, five of nine films with much La or Zr had a calculated κ of 1.6 to 1.8 times the measured one, though two of LaLuO₃ had a third too little. So a rise in κ that comes from adding either may not be real.", "atoms_in_the_cell": {"O": 66, "Y": 4, "Zr": 30}, "density_g_per_cm3": 5.597, "youngs_modulus_gpa": 147.027, "mean_coordination": 6.794, "mean_bond_length_angstrom": 2.162, "formation_energy_ev_per_atom": -3.701, "bulk_modulus_gpa": 137.479, "shear_modulus_gpa": 55.618, "failures": [], "structure_from_the_learned_potential": {"cubic_cell_side_angstrom": 10.721, "positions_angstrom": {"O": [[5.444, 3.823, 0.588], [1.361, 8.283, 3.104], [0.815, 7.328, 8.132], [0.425, 6.148, 5.319], [3.377, 3.665, 5.736], [1.27, 2.162, 5.613], [6.223, 6.468, 3.701], [8.17, 9.161, 1.919], [1.088, 10.421, 1.295], [5.931, 1.391, 0.378], [4.536, 8.711, 2.954], [9.28, 6.656, 9.633], [7.955, 2.578, 7.976], [1.713, 4.979, 7.415], [0.154, 6.192, 1.63], [5.337, 6.678, 1.079], [10.288, 10.134, 4.248], [3.876, 10.063, 0.551], [9.394, 7.995, 6.509], [10.598, 0.633, 9.29], [10.007, 8.994, 0.217], [4.007, 6.113, 9.298], [6.925, 9.048, 4.286], [8.436, 1.453, 10.437], [1.207, 1.731, 3.21], [6.136, 4.052, 6.098], [5.551, 1.543, 8.568], [3.858, 0.774, 2.834], [2.557, 10.225, 4.589], [3.63, 3.255, 3.289], [6.585, 0.849, 2.818], [8.397, 5.463, 4.872], [5.552, 4.103, 8.681], [3.528, 6.134, 3.833], [2.996, 8.374, 8.885], [3.229, 2.896, 8.788], [1.214, 9.954, 7.205], [6.079, 3.814, 3.106], [7.774, 4.428, 10.55], [5.164, 1.669, 5.203], [9.496, 7.573, 3.613], [4.913, 9.795, 8.88], [4.493, 6.037, 6.522], [6.421, 7.476, 9.109], [9.353, 0.608, 2.073], [10.022, 3.542, 4.474], [8.144, 1.807, 4.962], [3.297, 1.155, 6.806], [10.222, 3.967, 6.86], [6.29, 9.142, 0.514], [2.774, 7.853, 0.913], [1.296, 4.682, 3.347], [7.565, 10.59, 6.726], [3.358, 2.317, 0.68], [0.238, 3.045, 0.843], [2.839, 8.07, 6.229], [8.092, 5.378, 7.465], [2.444, 0.234, 9.118], [7.879, 6.799, 1.25], [6.516, 7.567, 6.511], [5.09, 9.764, 6.224], [8.737, 4.566, 2.162], [10.687, 4.545, 9.419], [10.043, 1.122, 6.686], [2.622, 4.928, 0.942], [7.991, 9.765, 9.133]], "Y": [[0.971, 9.18, 9.428], [0.652, 8.518, 5.522], [1.28, 1.646, 7.792], [4.706, 7.872, 5.016]], "Zr": [[6.66, 0.361, 4.931], [10.256, 1.43, 4.621], [10.221, 5.778, 7.914], [7.471, 0.217, 1.157], [3.03, 1.428, 4.66], [2.762, 6.634, 7.712], [3.82, 4.273, 10.157], [8.129, 7.468, 5.177], [4.099, 0.867, 9.966], [6.89, 2.813, 9.74], [10.212, 9.211, 2.406], [9.713, 5.125, 0.28], [8.212, 8.13, 10.473], [10.513, 1.149, 0.559], [6.404, 8.075, 2.384], [6.479, 9.212, 7.785], [4.486, 8.145, 10.447], [3.254, 9.864, 7.294], [1.91, 3.193, 2.043], [2.861, 9.742, 2.378], [4.779, 4.661, 4.508], [2.197, 6.49, 2.273], [6.178, 5.862, 7.771], [5.087, 2.235, 2.16], [1.198, 4.292, 5.567], [9.98, 5.473, 3.468], [8.798, 0.757, 8.162], [8.378, 3.735, 5.987], [6.753, 5.119, 1.621], [4.722, 2.753, 7.132]]}}, "structure_relaxed_by_dft": {"cubic_cell_side_angstrom": 10.717, "positions_angstrom": {"O": [[5.437, 3.81, 0.58], [1.367, 8.279, 3.109], [0.822, 7.34, 8.117], [0.393, 6.14, 5.351], [3.38, 3.665, 5.742], [1.271, 2.162, 5.603], [6.205, 6.47, 3.734], [8.173, 9.152, 1.913], [1.085, 10.419, 1.295], [5.93, 1.385, 0.375], [4.522, 8.692, 2.934], [9.286, 6.648, 9.632], [7.963, 2.589, 7.971], [1.73, 4.976, 7.415], [0.154, 6.194, 1.635], [5.323, 6.655, 1.09], [10.301, 10.126, 4.241], [3.868, 10.058, 0.544], [9.371, 8.003, 6.527], [10.606, 0.639, 9.296], [10.013, 8.978, 0.221], [4.015, 6.112, 9.298], [6.92, 9.034, 4.281], [8.438, 1.456, 10.435], [1.201, 1.725, 3.194], [6.141, 4.047, 6.103], [5.564, 1.54, 8.561], [3.85, 0.775, 2.826], [2.573, 10.213, 4.607], [3.626, 3.255, 3.297], [6.569, 0.837, 2.814], [8.384, 5.447, 4.868], [5.547, 4.103, 8.678], [3.512, 6.129, 3.841], [3.01, 8.376, 8.87], [3.228, 2.878, 8.791], [1.205, 9.963, 7.201], [6.079, 3.816, 3.103], [7.774, 4.429, 10.542], [5.164, 1.671, 5.191], [9.483, 7.566, 3.622], [4.919, 9.805, 8.878], [4.492, 6.031, 6.507], [6.43, 7.474, 9.105], [9.338, 0.61, 2.083], [10.015, 3.538, 4.474], [8.136, 1.799, 4.943], [3.302, 1.162, 6.799], [10.228, 3.96, 6.862], [6.278, 9.121, 0.522], [2.749, 7.859, 0.888], [1.294, 4.688, 3.359], [7.561, 10.599, 6.73], [3.348, 2.318, 0.683], [0.23, 3.063, 0.858], [2.831, 8.067, 6.221], [8.098, 5.389, 7.454], [2.45, 0.231, 9.103], [7.857, 6.801, 1.252], [6.503, 7.566, 6.505], [5.098, 9.768, 6.214], [8.737, 4.566, 2.157], [10.695, 4.539, 9.402], [10.032, 1.142, 6.674], [2.611, 4.926, 0.942], [7.996, 9.766, 9.138]], "Y": [[0.988, 9.178, 9.44], [0.645, 8.518, 5.537], [1.284, 1.654, 7.794], [4.689, 7.878, 5.002]], "Zr": [[6.656, 0.358, 4.925], [10.254, 1.423, 4.602], [10.219, 5.787, 7.895], [7.465, 0.209, 1.153], [3.029, 1.431, 4.66], [2.769, 6.638, 7.709], [3.809, 4.271, 10.152], [8.117, 7.445, 5.183], [4.104, 0.863, 9.958], [6.894, 2.811, 9.732], [10.211, 9.193, 2.402], [9.728, 5.112, 0.277], [8.209, 8.121, 10.464], [10.504, 1.161, 0.573], [6.411, 8.067, 2.391], [6.477, 9.213, 7.779], [4.484, 8.141, 10.447], [3.251, 9.87, 7.277], [1.917, 3.202, 2.046], [2.856, 9.746, 2.368], [4.784, 4.673, 4.508], [2.197, 6.499, 2.271], [6.18, 5.859, 7.762], [5.088, 2.233, 2.166], [1.206, 4.289, 5.571], [9.97, 5.46, 3.477], [8.805, 0.758, 8.159], [8.378, 3.715, 5.989], [6.746, 5.109, 1.606], [4.719, 2.757, 7.129]]}}, "run_times": ["melt and quench on the learned potential PET-MAD-S 1.6, 6 runs (98 to 103 atoms): 7,035 to 7,481 s each on 4 vCPUs (AMD EPYC).", "r²SCAN+rVV10 relaxation in VASP, 6 runs (98 to 103 atoms): 426 to 1,625 s each on 16 vCPUs (AMD EPYC).", "r²SCAN response to a field in VASP, 4 runs (98 to 103 atoms): 944 to 2,523 s each on 16 vCPUs (AMD EPYC, Intel Xeon).", "r²SCAN+rVV10 force constants in VASP, 4 runs (98 to 103 atoms): 321 to 1,141 s each on 16 vCPUs (AMD EPYC, Intel Xeon).", "r²SCAN+rVV10 elastic constants in VASP, 5 runs (98 to 103 atoms): 701 to 1,173 s each on 16 vCPUs (AMD EPYC, Intel Xeon).", "HSE06 levels in VASP, 4 runs (98 to 103 atoms): 196 to 600 s each on 16 vCPUs (AMD EPYC, Intel Xeon).", "r²SCAN optical spectrum in VASP, 4 runs (98 to 103 atoms): 512 to 1,043 s each on 16 vCPUs (AMD EPYC, Intel Xeon).", "r²SCAN+rVV10 elastic constants in VASP, with no result: 879 s on 16 vCPUs (AMD EPYC)."]}